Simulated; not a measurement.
{"formula": "BiCuOS", "space_group": "P4/nmm", "property": "large polarons", "method": {"name": "r²SCAN, by Fröhlich's model and Feynman's solution of it, from the band masses, the Born charges and the vibrations at Γ", "program": "dft", "known_error": "In our tests on six simple semiconductors and halides, the electrons' coupling lay within 20% of the value that follows from measurements in five (listed by Devreese, arXiv:cond-mat/0004497) and was half of it in CuCl (whose measured phonon we took from memory), and holes, edges of d or f bands and compounds of Pb, Bi or Po weren't tested."}, "notes": ["Spin–orbit coupling is left out. Where an edge is made of the levels of Bi, other than s levels, it can change that carrier's mass severalfold, and the other values change with the mass.", "Masses are in electron masses, at the polar phonons' energy from each band edge, and α is the Fröhlich coupling. The model leaves out short-range forces, which can trap a carrier whatever its α.", "Here k is in the reciprocal vectors of the cell that is given.", "The remaining notes are on the crystal's structure and ground state.", "The ground state's two gaps alone don't show whether spin–orbit coupling has inverted the bands.", "r²SCAN puts Cu's and Ag's filled d levels too high, so such a compound's gap is typically 0.6 to 1.1 eV too narrow, and can close.", "With spin–orbit coupling a gap in r²SCAN is usually too narrow, unless the bands are inverted, so it needn't be nearer the real one than the gap without."], "caution": "Some of these results are doubtful; see the notes after them.", "values": {"electron_frohlich_coupling": null, "electron_polaron_binding_meV": null, "electron_polaron_mass_m_e": null, "hole_frohlich_coupling": 1.73, "hole_polaron_binding_meV": 60, "hole_polaron_mass_m_e": 1.3, "mean_longitudinal_polar_phonon_meV": 34}, "structure": {"origin_choice": 2, "cell": {"a": 3.858, "c": 8.624}, "sites": [["Bi", "2c", 0.25, 0.25, 0.3525], ["Cu", "2a", 0.75, 0.25, 0], ["O", "2b", 0.75, 0.25, 0.5], ["S", "2c", 0.25, 0.25, 0.8353]], "relaxed_in": "r²SCAN", "starting_structure": "a calculated one, made by putting other elements into a structure from the Materials Project or the Crystallography Open Database and relaxing it with the learned potential PET-OMat"}, "ground_state": {"method": "r²SCAN", "program": "dft", "energy_above_hull_meV_per_atom": 0, "magnetic_order": "none"}, "notes_on_the_results": {"notes": ["ε∞ is 10.95 and ε₀ is 102, and 1/ε∞ − 1/ε₀, as a mean over directions, is 0.0806. The longitudinal polar modes that screen most lie between 23 and 60 meV.", "Electrons, at Z: the conductivity mass is 0.28, and α uses ⟨√m⟩² = 0.29. Summed over the polar modes, α is 0.91, and with a mean phonon of 34 meV the length √(ħ/2mω) is 19.6 Å. The polaron is bound by 31.1 meV, and its mass is 0.33. None of these numbers for the electrons counts as a value, since in r²SCAN another valley at Γ, or a flat stretch of the band, lies within 0.05 eV of their edge, and the model leaves that out.", "Holes, at a point near k = (0.16, 0.16, 0): the conductivity mass is 0.83, and α uses ⟨√m⟩² = 1.1. Summed over the polar modes, α is 1.73, and with a mean phonon of 34 meV the length √(ħ/2mω) is 10.2 Å. The polaron is bound by 60.1 meV, and its mass is 1.3. With the band's anisotropy, the coupling is taken to add to the polaron's mass as α = 2.30 would in a round band. By direction and band, the masses run from about 0.36 to 2.6 or more, so one mass stands for them only roughly. Another valley at a point near k = (0.14, 0, 0.5), 0.09 eV further from the gap, is left out.", "With so narrow a calculated gap, ε∞ and a light band's mass can be far off, and the polarons' values with them.", "Spin–orbit coupling more than halves the gap in r²SCAN, so these values, which leave it out, may be far off."]}, "run_times": {"this_property": ["r²SCAN DFPT Γ-point phonons, permittivity and Born charges with their ground state (8 atoms, 192 k-points, further k-points of its own for the field's response): 27 s on 16 vCPUs (AMD EPYC).", "r²SCAN DFPT Γ-point phonons with their ground state (8 atoms, 648 k-points): 49 s on 16 vCPUs (AMD EPYC).", "r²SCAN single point with band energies, 9 runs (8 atoms, 192 k-points): from 7 s (bands at 3 k-points) to 17 s (bands at 92 k-points) on 4 vCPUs, summing to 98 s.", "Together these used 27 vCPU-minutes."]}}